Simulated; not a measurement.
{"formula": "GeSiSe3", "space_group": "C2/m", "property": "point defect", "of": {"defect": "F on Se's site", "site": ["Se", "4i", 0.312, 0, 0.1205]}, "method": {"name": "HSE06 supercell at one k-point, with the atoms held where r²SCAN+rVV10 left them after a search in PBEsol, and corrected for its size", "program": "VASP 6.6.1, with our DFT code for the band gap and the permittivities, and pydefect 0.10.1 for the correction"}, "notes": ["Charges from +1 to −1 were calculated, in a supercell of 50 atoms whose images lie 10.9 Å apart. There, at one mean-value k-point, away from Γ, VASP relaxed 13 defect structures with PBEsol, and then, with r²SCAN+rVV10, the best at each charge that the defect held. A relaxation stops, often at its first step in the second functional, once it is predicted to gain under 4 meV more in the first or 8 meV in the second, and that gain is counted. One that runs out of steps may have up to 50 meV left. The size correction (after Kumagai and Oba) uses a static permittivity of 7.3 to 11.8 by axis. Of two sites it is on the one that is lowest at a charge of +1, by 1.02 eV in PBEsol. Its other charges were started only there, and on another site its levels may differ.", "Only the nearest neighbours are listed, so longer bonds may be left out."], "caution": "Some of these results are doubtful; see the notes after them.", "structure": {"cell": {"a": 11.943, "b": 3.627, "c": 11.646, "beta": 91.08}, "sites": [["Ge", "4i", 0.101, 0, 0.1245], ["Si", "4i", 0.3911, 0, 0.296], ["Se", "4i", 0.1478, 0, 0.5868], ["Se", "4i", 0.312, 0, 0.1205], ["Se", "4i", 0.4155, 0, 0.7193]], "relaxed_in": "r²SCAN+rVV10", "starting_structure": "a calculated one from the Alexandria database"}, "values": {"host_band_gap_eV": 1.54, "stable_charges": [1, 0, -1], "transition_levels": [{"charges": "+1/0", "above_valence_band_eV": 0.76, "below_conduction_band_eV": 0.78}, {"charges": "0/-1", "above_valence_band_eV": 0.79, "below_conduction_band_eV": 0.75}]}, "ground_state": {"method": "r²SCAN+rVV10", "program": "our DFT code", "energy_above_hull_meV_per_atom": 63, "magnetic_order": "none"}, "notes_on_the_results": {"notes": ["VASP then ran HSE06 on three of the defect's structures and on the perfect cell, with the atoms held. Those are the states that were stable in r²SCAN or might become so, and the hybrid hasn't tested any other charge. The valence-band top is the perfect cell's highest level, moved by r²SCAN's step from its k-point to the true top, and the gap of 1.5 eV is HSE06's by our DFT code.", "As the Fermi level rises through the gap, the defect's charge goes from +1 to 0, then −1. (+1/0) lies 0.76 eV above the valence-band top and 0.78 eV below the conduction-band bottom. (0/−1) lies 0.79 eV above the valence-band top and 0.75 eV below the conduction-band bottom.", "Counting from the valence-band top, the study from r²SCAN+rVV10's energies, in the same gap, has (+1/0) at 0.70 eV; (0/−1) at 0.71 eV.", "At a charge of +1, it has 1 Si at 1.61 Å, where Se had 1 Si at 2.24 Å and 1 Ge at 2.52 Å (of which 1 Ge is now 3.47 Å away), and lies 0.7 Å off the site, and one Ge atom has moved 1.0 Å off its site. At a charge of 0, with one unpaired electron and 60% of the atoms' spin on two Ge, it has 1 Si at 1.61 Å, where Se had 1 Si at 2.24 Å and 1 Ge at 2.52 Å (of which 1 Ge is now 3.34 Å away), and lies 0.8 Å off the site, and one Ge atom has moved 1.2 Å off its site. At a charge of −1, it has 1 Si at 1.60 Å, where Se had 1 Si at 2.24 Å and 1 Ge at 2.52 Å (of which 1 Ge is now 3.37 Å away), and lies 0.8 Å off the site, and one Ge atom has moved 1.5 Å off its site.", "It didn't settle on every site, so a lower one may have been missed.", "The charge 0 is stable by only 0.02 eV, which is within this method's error, so it may not be stable at all.", "The remaining notes are on the crystal's structure and ground state.", "At its size, the gap in r²SCAN+rVV10 is typically 20 to 40% too narrow, by our tests, and can be under half the real one."], "on_the_method": {"known_error": "Twenty donors' levels were 0.13 eV from measured ones on average, but the eight deeper than 0.1 eV were 0.3 off and the worst 1.2."}}, "run_times": {"this_property": ["Our DFT code, r²SCAN single point, 2 runs (10 atoms): 9 s (48 k-points) and 18 s (160 k-points) on 4 vCPUs (Intel Xeon 6975P-C).", "Our DFT code, r²SCAN single point with band energies, 3 runs (10 atoms, 48 k-points): from 9 s (bands at 10 k-points) to 17 s (bands at 31 k-points) on 4 vCPUs (Intel Xeon), summing to 42 s.", "Our DFT code, HSE06 single point with band energies (10 atoms, 96 k-points, bands at 2 k-points): 35 min on 16 vCPUs (AMD EPYC).", "Our DFT code, r²SCAN single point with band energies (10 atoms, 96 k-points, bands at 4 k-points): 15 s on 4 vCPUs (AMD EPYC).", "Our DFT code, r²SCAN DFPT Γ-point phonons, permittivity and Born charges with their ground state (10 atoms, 96 k-points, 324-point k-mesh for the density and further k-points of its own for the field's response): 1.9 min on 16 vCPUs (AMD EPYC).", "pydefect, finite-size charge corrections, 14 runs: 2 to 3 s each on 4 vCPUs (AMD EPYC), summing to 34 s.", "Its runs, timed or not, include those on the perfect crystal, and the semilocal search for the defect's structures."]}}